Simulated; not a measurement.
{"formula": "LaPuH2I4", "space_group": "P-6m2", "property": "band gap", "method": {"name": "HSE06, without phonons or spin–orbit coupling", "program": "dft", "known_error": "We have no test on such magnets, and in our tests on four magnetic dioxides of actinides HSE06 missed the measured gap by 0.3 eV on average."}, "notes": ["The least direct gap is taken within one spin.", "HSE06's band edges were sought on its k-mesh, at points where the ground state's bands lie at or near their edges, and where its own levels pointed to a narrower gap. So a place that symmetry doesn't fix is usually taken from those bands, and is only rough.", "Spin–orbit coupling, which is left out, splits a partly filled f shell, and may change this gap markedly.", "Coordinates of k are in the reciprocal axes of the conventional cell.", "The remaining notes are on the crystal's structure and ground state.", "A partly filled 5f shell has several states in r²SCAN, and a calculation can end in one that is up to 0.1 eV per atom above the lowest, with another gap and another ranking of the magnetic orders.", "r²SCAN puts the filled 5f levels of plutonium too high and the empty ones too low, so the real gap may be much wider than r²SCAN's, as it was by 1.5 to 2 eV in our tests of three dioxides.", "r²SCAN+rVV10 can choose the wrong magnetic order, or give one to a crystal that really has none."], "caution": "The crystal's structure or ground state is in some doubt; see the notes after the results.", "structure": {"cell": {"a": 4.143, "c": 15.509}, "sites": [["La", "1a", 0, 0, 0], ["Pu", "1b", 0, 0, 0.5], ["H", "1c", "1/3", "2/3", 0], ["H", "1f", "2/3", "1/3", 0.5], ["I", "2h", "1/3", "2/3", 0.3631], ["I", "2i", "2/3", "1/3", 0.1424]], "relaxed_in": "r²SCAN+rVV10", "starting_structure": "a calculated one from the Open Quantum Materials Database"}, "values": {"band_gap_eV": 2.69, "gap_type": "indirect", "valence_top_at": "Γ", "conduction_bottom_at": "near k = (0.14, 0.12, 0.06)", "least_direct_gap_eV": 2.88, "least_direct_gap_at": "Γ", "band_gap_with_spin_orbit_eV": null}, "ground_state": {"method": "r²SCAN+rVV10", "program": "dft", "energy_above_hull_meV_per_atom": 5, "band_gap_eV": 0.6, "band_gap_with_spin_orbit_eV": 0.48, "magnetic_order": "ferromagnetic", "kind_of_order_is_decided_in_this_method": false}, "notes_on_the_results": {"notes": ["Both edges belong to the majority spin.", "HSE06 with spin–orbit coupling isn't set up here for magnets. The change that the coupling makes in r²SCAN+rVV10 would leave a gap of 2.57 eV, but what it does to this partly filled shell there needn't hold in HSE06.", "The remaining notes are on the crystal's structure and ground state.", "The ground state's moments on plutonium are the spins alone, without the orbital moments that spin–orbit coupling brings. The real moments on plutonium, and their order, may be quite different, or they may vanish.", "The magnetic order is undecided, since the lowest states are too close to rank with confidence.", "A distortion to a lower symmetry shifts atoms by up to 0.02 Å, which is averaged out in the structure that is given."]}, "run_times": {"this_property": ["HSE06 single point with band energies, 2 runs (8 atoms, 30 k-points, bands at 7 k-points, spin-polarised): 5.6 to 6.2 min each on 16 vCPUs (Intel Xeon).", "PBEsol+U single point, 2 runs (8 atoms, 12 k-points, spin-polarised): 22 to 27 s each on 4 vCPUs (Intel Xeon).", "PBEsol+U search for the lowest filling of the orbitals (8 atoms, 12 k-points, spin-polarised, light settings): 2.0 min on 4 vCPUs (Intel Xeon).", "Together these used 3.4 vCPU-hours."]}}